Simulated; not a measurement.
{"formula": "Cs2YPaS4", "space_group": "P2/m", "property": "electric field gradients and quadrupole couplings", "method": {"name": "r²SCAN+rVV10", "program": "dft", "known_error": "In our tests on 74 crystals, none a known magnet or with a U, 83 quadrupole couplings lay typically 10% from the measured ones, but small ones can be far off, and in four salts with nearly degenerate d orbitals Fe's Mössbauer splittings were mostly 1.6 to 3 times too large."}, "notes": ["The gradients are for atoms at rest. Vzz is the tensor's principal value of largest size. A coupling is the size of eQVzz/h, for the isotope's tabulated quadrupole moment Q (Stone, IAEA, INDC(NDS)-0833, 2021). A site's number counts its element's sites in the structure's order.", "Spin–orbit coupling is left out, which can move the gradients at and beside Pa. In our tests it moved some heavy elements' by next to nothing, and Bi's in Bi₂Se₃ by over half.", "The gradients are those of the magnetic state, whose order, uneven filling of the orbitals or slight distortion can give a site a gradient or an asymmetry that the structure's symmetry forbids. Where it makes a site's atoms differ, the largest is given. An NQR line leaves out the hyperfine field of that order, which would split it.", "The remaining notes are on the crystal's structure and ground state.", "Few compounds of Pa have been made, so a missing competing phase is likelier than usual.", "A partly filled 5f shell has several states in r²SCAN, and a calculation can end in one that is up to 0.1 eV per atom above the lowest, with another gap and another ranking of the magnetic orders.", "r²SCAN puts the filled 5f levels of protactinium too high and the empty ones too low, which can close a gap.", "r²SCAN+rVV10 can give a metal moments that are too large, or that the real one lacks, and can choose the wrong order."], "caution": "Some of these results are doubtful; see the notes after them.", "structure": {"cell": {"a": 7.083, "b": 4.056, "c": 8.394, "beta": 106.15}, "sites": [["Cs", "1a", 0, 0, 0], ["Cs", "1e", 0.5, 0.5, 0], ["Y", "1f", 0, 0.5, 0.5], ["Pa", "1g", 0.5, 0, 0.5], ["S", "2m", 0.2265, 0, 0.6845], ["S", "2n", 0.2683, 0.5, 0.3134]], "relaxed_in": "r²SCAN+rVV10", "starting_structure": "a calculated one from the Alexandria database"}, "values": {"sites": {"Cs1": {"Vzz_1e21_V_per_m2": -17.1, "asymmetry": 0.03, "isotope": "133Cs", "quadrupole_coupling_size_MHz": 1.42, "highest_NQR_line_MHz": 0.304}, "Cs2": {"Vzz_1e21_V_per_m2": -16.5, "asymmetry": 0.01, "isotope": "133Cs", "quadrupole_coupling_size_MHz": 1.37, "highest_NQR_line_MHz": 0.293}, "Y": {"Vzz_1e21_V_per_m2": 1.97, "asymmetry": 0.16}, "Pa": {"Vzz_1e21_V_per_m2": null}, "S1": {"Vzz_1e21_V_per_m2": -0.86, "asymmetry": 0.01, "Vzz_axis": "towards a neighbouring Pa", "isotope": "33S", "quadrupole_coupling_size_MHz": 1.45, "highest_NQR_line_MHz": 0.725}, "S2": {"Vzz_1e21_V_per_m2": 1.3, "asymmetry": 0.15, "Vzz_axis": "towards a neighbouring Y", "isotope": "33S", "quadrupole_coupling_size_MHz": 2.18, "highest_NQR_line_MHz": 1.09}}}, "ground_state": {"method": "r²SCAN+rVV10", "program": "dft", "energy_above_hull_meV_per_atom": 30, "magnetic_order": "antiferromagnetic"}, "notes_on_the_results": {"notes": ["In 10²¹ V/m², Vzz comes out as +15.5 (asymmetry 0.16) at Pa. That isn't given as a value, since the f shell may be partly filled, and this calculation can't be relied on for which of its orbitals are filled.", "By Löwdin's projections, S1's p orbital along the axis of Vzz holds 1.56 electrons, and the two across it 1.58 each on average; S2's p orbital along the axis of Vzz holds 1.55 electrons, and the two across it 1.54 each on average. These counts move charge from anions to cations, so they compare only between sites with like neighbours, and to about 0.03 electron. In our tests an imbalance of under 0.2 electron followed the gradient poorly.", "At Cs1, Cs2 and Y, a coarser mesh of k-points may change the gradient by up to a quarter, or by 0.04 × 10²¹ V/m² where it is small.", "The remaining notes are on the crystal's structure and ground state.", "The ground state's moments on protactinium are the spins alone, without the orbital moments that spin–orbit coupling brings. The real moments on protactinium, and their order, may be quite different, or they may vanish."]}, "run_times": {"this_property": ["r²SCAN+rVV10 single point with electric field gradients, 2 runs (16 atoms, spin-polarised): 3.1 min (192 k-points) and 6.2 min (420 k-points) on 16 vCPUs (Intel Xeon).", "r²SCAN+rVV10 single point (16 atoms, 180 k-points, spin-polarised): 3.6 min on 16 vCPUs (Intel Xeon).", "Together these used 3.4 vCPU-hours."]}}